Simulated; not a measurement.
{"formula": "Rb2InAcCl6", "space_group": "P2_1/c", "property": "electric field gradients and quadrupole couplings", "method": {"name": "r²SCAN+rVV10", "program": "dft", "known_error": "In our tests on 74 crystals, 83 quadrupole couplings of various elements lay typically 10% from the measured ones, and within 25% four times in five, though small ones can be far off."}, "notes": ["The gradients are for atoms at rest. Vzz is the tensor's principal value of largest size. A coupling is the size of eQVzz/h, for the isotope's tabulated quadrupole moment Q (Stone, IAEA, INDC(NDS)-0833, 2021). A site's number counts its element's sites in the structure's order.", "Spin–orbit coupling is left out, which can move the gradients at and beside In. In our tests it moved some heavy elements' by next to nothing, and Bi's in Bi₂Se₃ by over half.", "We haven't compared a gradient at Ac with measurement, so the known error doesn't cover it.", "The remaining notes are on the crystal's structure and ground state.", "The gap of a halide in r²SCAN+rVV10 is typically 25 to 35% too narrow, by our tests."], "caution": "Some of these results are doubtful; see the notes after them.", "structure": {"cell": {"a": 7.667, "b": 8.368, "c": 12.697, "beta": 121.59}, "sites": [["Rb", "4e", 0.202, 0.0844, 0.741], ["In", "2a", 0, 0, 0], ["Ac", "2d", 0.5, 0, 0.5], ["Cl", "4e", 0.1399, 0.1764, 0.4457], ["Cl", "4e", 0.252, 0.7149, 0.4224], ["Cl", "4e", 0.4016, 0.0654, 0.2528]], "relaxed_in": "r²SCAN+rVV10", "starting_structure": "a calculated one from the Alexandria database"}, "values": {"sites": {"Rb": {"Vzz_1e21_V_per_m2": 2.15, "asymmetry": 0.98, "isotope": "87Rb", "quadrupole_coupling_size_MHz": 6.94, "highest_NQR_line_MHz": 3.99}, "In": {"Vzz_1e21_V_per_m2": 1.63, "asymmetry": 0.98, "isotope": "115In", "quadrupole_coupling_size_MHz": 30.4, "highest_NQR_line_MHz": 4.65}, "Ac": {"Vzz_1e21_V_per_m2": 5.37, "asymmetry": 0.47}, "Cl1": {"Vzz_1e21_V_per_m2": 2.32, "asymmetry": 0.52, "Vzz_axis": "at 21° to its shortest bond (to Ac)", "isotope": "35Cl", "quadrupole_coupling_size_MHz": 4.58, "highest_NQR_line_MHz": 2.39}, "Cl2": {"Vzz_1e21_V_per_m2": 2.83, "asymmetry": 0.35, "Vzz_axis": "at 13° to its shortest bond (to Ac)", "isotope": "35Cl", "quadrupole_coupling_size_MHz": 5.6, "highest_NQR_line_MHz": 2.85}, "Cl3": {"Vzz_1e21_V_per_m2": 1.98, "asymmetry": 0.74, "Vzz_axis": "at 32° to its shortest bond (to Ac)", "isotope": "35Cl", "quadrupole_coupling_size_MHz": 3.91, "highest_NQR_line_MHz": 2.13}}}, "ground_state": {"method": "r²SCAN+rVV10", "program": "dft", "energy_above_hull_meV_per_atom": 105, "magnetic_order": "none"}, "notes_on_the_results": {"notes": ["By Löwdin's projections, Cl1's p orbital along the axis of Vzz holds 1.78 electrons, and the two across it 1.87 each on average; Cl2's p orbital along the axis of Vzz holds 1.78 electrons, and the two across it 1.87 each on average; Cl3's p orbital along the axis of Vzz holds 1.79 electrons, and the two across it 1.87 each on average. These counts move charge from anions to cations, so they compare only between sites with like neighbours, and to about 0.03 electron. In our tests an imbalance of under 0.2 electron followed the gradient poorly.", "Where the asymmetry is near 1, Vzz's sign and axis say little."]}, "run_times": {"this_property": ["r²SCAN+rVV10 single point with electric field gradients (20 atoms, 60 k-points): 25 s on 16 vCPUs (Intel Xeon).", "r²SCAN+rVV10 single point (20 atoms, 60 k-points): 54 s on 16 vCPUs (Intel Xeon).", "Together these used 21 vCPU-minutes."]}}